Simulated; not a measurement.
{"series": "Loss of triaz from M(triaz)3 as a radical, in the gas", "what_changes": "the central atom, M", "about": "These values are gathered from the members' own records, and the series may have further members that aren't given here. A pair of members is compared in the methods that have both. The methods disagree on it if two put it in opposite orders, each by more than any stated margin, and it's otherwise too close to tell if one is within that margin. Signs are counted likewise. A percentage is null where the mean size is within the margin. Agreement between methods doesn't show that they're right.", "quantities": [{"quantity": "the reaction's enthalpy at 298 K, in kJ/mol", "methods_and_checks": [{"for": ["Sc(triaz)3", "Y(triaz)3", "La(triaz)3", "Cr(triaz)3", "Fe(triaz)3", "Ru(triaz)3", "Co(triaz)3", "Ir(triaz)3"], "about": "Single points, in Gaussian bases, on PBE0-D3(BJ) structures, with shared vibrational and spin–orbit terms. CCSD(T) is in a triple-zeta basis, with MP2's correction to quadruple zeta. A member may never have been made. The check that follows covers only the members that are marked as within it. On 30 measured transition metals' bond enthalpies (nearly all to F, Cl or methyl, and none of them to Zr or Hf), ωB97M-V is off by a mean of 18 kJ/mol (4.8%), and passes the marks that were set beforehand."}, {"for": ["Al(triaz)3", "Ga(triaz)3", "In(triaz)3"], "about": "Single points, in Gaussian bases, on PBE0-D3(BJ) structures, with shared vibrational and spin–orbit terms. CCSD(T) is in a triple-zeta basis, with MP2's correction to quadruple zeta. A member may never have been made. The check that follows covers only the members that are marked as within it. On 36 measured main-group bond enthalpies (nearly all to H, halogens or alkyls, and none of them to Ga or In), ωB97M-V is off by a mean of 10 kJ/mol (3.1%), and passes the marks that were set beforehand."}], "members": [{"member": "Sc(triaz)3", "note": "Without the double hybrid the functionals' values of the reaction energy still span 65 kJ/mol, and no CCSD(T) decides between them.", "ωB97M-V": 475.1, "PBE0-D3(BJ)": 436.2, "r²SCAN-D4": 409.8, "ωB97M(2)": 475.6}, {"member": "Y(triaz)3", "note": "Without the double hybrid the functionals' values of the reaction energy still span 63 kJ/mol, and no CCSD(T) decides between them.", "ωB97M-V": 507.1, "PBE0-D3(BJ)": 467.8, "r²SCAN-D4": 443.6, "ωB97M(2)": 505.6}, {"member": "La(triaz)3", "note": "Without the double hybrid the functionals' values of the reaction energy still span 67 kJ/mol, and no CCSD(T) decides between them.", "ωB97M-V": 464.2, "PBE0-D3(BJ)": 422.0, "r²SCAN-D4": 397.3, "ωB97M(2)": 455.9}, {"member": "Cr(triaz)3", "ωB97M-V": 284.7, "PBE0-D3(BJ)": 255.9, "r²SCAN-D4": 291.2, "ωB97M(2)": 305.9}, {"member": "Fe(triaz)3", "note": "Without the double hybrid the functionals' values of the reaction energy still span 72 kJ/mol, and no CCSD(T) decides between them. The methods disagree on the spin of Fe(triaz)3: the sextet is lower in PBE0-D3(BJ). Every value is for the doublet. Its own record has more doubts.", "ωB97M-V": 190.2, "PBE0-D3(BJ)": 157.2, "r²SCAN-D4": 229.1, "ωB97M(2)": 272.0}, {"member": "Ru(triaz)3", "ωB97M-V": 309.6, "PBE0-D3(BJ)": 283.8, "r²SCAN-D4": 303.8, "ωB97M(2)": 339.8}, {"member": "Co(triaz)3", "note": "Without the double hybrid the functionals' values of the reaction energy still span 69 kJ/mol, and no CCSD(T) decides between them. The methods disagree on the spin of Co(triaz)2: the doublet is lower in r²SCAN-D4 and ωB97M(2). Every value is for the quartet. Its own record has more doubts.", "ωB97M-V": 198.2, "PBE0-D3(BJ)": 170.1, "r²SCAN-D4": 239.4, "ωB97M(2)": 295.8}, {"member": "Ir(triaz)3", "ωB97M-V": 304.7, "PBE0-D3(BJ)": 281.9, "r²SCAN-D4": 268.2, "ωB97M(2)": 318.9}, {"member": "Al(triaz)3", "ωB97M-V": 457.1, "PBE0-D3(BJ)": 428.0, "r²SCAN-D4": 414.5, "ωB97M(2)": 458.0}, {"member": "Ga(triaz)3", "ωB97M-V": 367.9, "PBE0-D3(BJ)": 340.0, "r²SCAN-D4": 320.1, "ωB97M(2)": 369.7}, {"member": "In(triaz)3", "ωB97M-V": 344.9, "PBE0-D3(BJ)": 317.2, "r²SCAN-D4": 297.0, "ωB97M(2)": 346.2}], "agreement": {"margin": 4.0, "all methods": {"on_each_member's_sign": {"agree": 11, "disagree": 0}, "on_each_pair's_order": {"agree": 50, "disagree": 4, "too_close_to_tell": 1}}, "PBE0-D3(BJ) against ωB97M-V": {"on_each_member's_sign": {"agree": 11, "disagree": 0}, "on_each_pair's_order": {"agree": 53, "disagree": 1, "too_close_to_tell": 1}, "mean_difference": -31.2, "mean_absolute_difference_as_percent_of_the_mean_size": 8.8, "mean_absolute_difference_in_changes_between_members_as_percent_of_their_mean_size": 5.4}, "r²SCAN-D4 against ωB97M-V": {"on_each_member's_sign": {"agree": 11, "disagree": 0}, "on_each_pair's_order": {"agree": 51, "disagree": 4}, "mean_difference": -26.3, "mean_absolute_difference_as_percent_of_the_mean_size": 11.9, "mean_absolute_difference_in_changes_between_members_as_percent_of_their_mean_size": 35.1}, "ωB97M(2) against ωB97M-V": {"on_each_member's_sign": {"agree": 11, "disagree": 0}, "on_each_pair's_order": {"agree": 54, "disagree": 0, "too_close_to_tell": 1}, "mean_difference": 21.8, "mean_absolute_difference_as_percent_of_the_mean_size": 6.6, "mean_absolute_difference_in_changes_between_members_as_percent_of_their_mean_size": 28.0}}}]}